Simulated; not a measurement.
{"formula": "Mn2AlO4", "space_group": "Pnma", "property": "refractive index and optical absorption", "method": {"name": "r²SCAN+U by independent particles, moved to HSE06's gap, without excitons, local fields, phonons or spin–orbit coupling", "program": "dft", "known_error": "We have no test on magnets, and in our tests on 54 other crystals with direct gaps over 1.2 eV, it missed the refractive index measured below the gap by 3% on average."}, "notes": ["The onsets share the error of HSE06's gap. In our tests on 44 magnetic insulators of 3d metals, HSE06 missed the measured gap, mostly an edge of absorption, by 0.7 eV on average, and was usually too wide.", "Coordinates of k are in the reciprocal axes of the conventional cell.", "The remaining notes are on the crystal's structure and ground state.", "In our tests on oxides, the gap in r²SCAN with a U missed measured ones by 0.5 eV on average, and was about as often too wide as too narrow.", "r²SCAN+U can choose the wrong magnetic order, or give one to a crystal that really has none."], "caution": "Some of these results are doubtful; see the notes after them.", "structure": {"cell": {"a": 10.249, "b": 6.226, "c": 4.915}, "sites": [["Mn", "4a", 0, 0, 0], ["Mn", "4c", 0.2213, 0.25, 0.4653], ["Al", "4c", 0.4106, 0.25, 0.9195], ["O", "4c", 0.0651, 0.25, 0.7572], ["O", "4c", 0.407, 0.25, 0.268], ["O", "8d", 0.1491, 0.5204, 0.2448]], "relaxed_in": "r²SCAN+U (U = 1.7 eV on Mn)", "starting_structure": "a calculated one from the Materials Project"}, "values": {"refractive_index_at_long_wavelengths": 2.14, "electronic_permittivity": 4.59, "refractive_index_at_589_nm": 2.44, "refractive_index_at_589_nm_by_polarisation": {"along a": 2.46, "along b": 2.36, "along c": 2.7}, "birefringence_at_long_wavelengths": 0.25, "birefringence_at_589_nm": 0.34, "abbe_number": null, "onset_of_direct_absorption_at_1_per_μm_eV": 1.87, "onset_above_band_gap_eV": 0.07, "onset_of_direct_absorption_at_10_per_μm_eV": 1.9, "direct_absorption_at_589_nm_per_μm": 15, "efficiency_of_an_ideal_solar_cell_0.5_μm_thick_by_direct_absorption_percent": 23.9}, "ground_state": {"method": "r²SCAN+U", "program": "dft", "energy_above_hull_meV_per_atom": 95, "magnetic_order": "antiferromagnetic"}, "notes_on_the_results": {"notes": ["Every transition is moved up by 1.12 eV, which makes the least direct gap 1.87 eV, as in HSE06. The band gap in HSE06 is 1.81 eV, and without phonons nothing is absorbed between the two.", "The transition across r²SCAN+U's least direct gap, at a point near k = (0.06, 0.08, 0.5), is weak: its Kane energy 2|p|²/m is 0.30 eV, as a mean over polarisations (0.03 along a, 0.00 along b and 0.87 along c). No transition at that point up to 3.0 eV higher has a mean Kane energy of 1 eV. But absorption is strong just above that gap, so the transition across the least direct gap doesn't describe the edge.", "The polarisations' onsets lie close together: their spread, from where one reaches 1 per μm to where all do, is 0.04 eV.", "Up to 9 eV, the mean ε₂, smoothed by 0.1 eV, has peaks of 3.4 at 2.5 eV, 2.3 at 3.0 eV and 2.1 at 4.5 eV.", "Light of 589 nm lies above the direct gap, so the index there is the real part of a complex one, which we haven't tested and which can change fast with the wavelength. The mean index doesn't rise from 656 nm to 486, where it is 2.86 and 1.94, so it has no Abbe number.", "Sunlight (AM1.5G) offers 19.4 mA/cm² above the band gap of 1.81 eV, of which a film 500 nm thick on a mirror, with no reflection at its front, absorbs 17.3 by direct transitions. With only the radiative loss of a perfect absorber with that gap, a film's efficiency would be 23.9%. That is as uncertain as the absorption near the edge.", "The shift exceeds the gap that it corrects, so the strength of the absorption near the edge is uncertain. Where that absorption is strong, the index is uncertain too, even at long wavelengths. In a magnet one shift for all transitions is crude, and those within an ion's own shell, which colour many such crystals, are missing.", "The remaining notes are on the crystal's structure and ground state.", "Another structure of this formula, one built by analogy in space group Imma, lies 74 meV per atom below the crystal."]}, "run_times": {"this_property": ["HSE06 single point with band energies (28 atoms, 30 k-points, bands at 11 k-points, spin-polarised): 91 s on 16 vCPUs (AMD EPYC).", "r²SCAN+U single point with independent-particle optics (28 atoms, 120 k-points, 60-point k-mesh for the optics, 227 bands, k·p interpolation between the k-points, spin-polarised): 89 s on 16 vCPUs (AMD EPYC).", "r²SCAN+U single point with independent-particle optics (28 atoms, 120 k-points, 1 k-point for the optics, 75 empty bands, spin-polarised): 53 s on 16 vCPUs (AMD EPYC).", "Together these used 62 vCPU-minutes."]}}